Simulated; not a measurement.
{"material": "amorphous Al₆₁Si₃₂Hf₇ oxide", "family": "amorphous high-κ oxides", "design": {"base": "Al", "second": "Hf", "second_percent": 7, "third": "Si", "third_percent": 32, "fourth": null, "fourth_percent": 0, "nitrogen": 0}, "nominal_atomic_percent": {"Al": 22.63, "Hf": 2.6, "O": 62.89, "Si": 11.87}, "method": "The learned potential PET-MAD-S 1.6 cooled 6 melts of about 99 atoms (starting temperature 3900 to 4300 K) at 86 to 95 K/ps, with its pressure corrected to DFT's, to 45% of their starting temperature, and then to 300 K in a few ps. r²SCAN+rVV10 then relaxed each glass's atoms and volume at 0 K. Springs kept the hot anions from pairing. So fast a quench leaves more disorder than a real glass has, and the composition may really crystallise or unmix. VASP then calculated the cells in r²SCAN+rVV10 at one k-point, without spin. A cell counts as relaxed if no force is over 0.15 eV/Å. A learned potential proposes how the ions follow a strain or a field, and directions in which it slides are pinned. That can leave one cell's modulus a fifth too high. The moduli are Voigt's averages, an upper bound. Neighbours are counted within 1.32 times the cation's usual distance to its three nearest anions, and their means are over the cations. The mean bond length averages each kind of bond's median. The formation energy is from the elements' crystals and molecules, whose runs had their own cutoff and k-meshes, with no correction. The electrons' responses are plain r²SCAN's. The spectrum is of independent electrons on a finer mesh, with the empty bands raised by HSE06's shift. Tauc's line is fitted where α is 30,000 to 200,000 per cm, and no gap is given where it ends well below the cells' lowest transitions. The index is at 633 nm, from ε∞ in a finite field, with that spectrum's dispersion.", "check_against_measurements": {"summary": "Against measurements on dense films and bulk glasses of oxides and oxynitrides, this method's mean error, and its root-mean-square error in a change, were: density 1% low and 5% (45 cases); Young's modulus 18% low and 21% (29 cases); index 1% high and 3% (34 cases); dielectric constant κ 3% low and 37% (76 cases); Tauc gap 13% low and 23% (31 cases, and 1 with no value). Over amorphous materials of all sorts, they were 1% high and 2% for 50 bond lengths, and 1% high and 13% for 53 coordination numbers. No formation energy or thermal conductivity was compared.", "properties": {"density": {"bar": "met", "least_change_taken_as_resolved": "12%"}, "Young's modulus": {"bar": "missed, with an error in a change of 21% (23% among films), against a bar of 11% and 64% for predicting no change", "least_change_taken_as_resolved": "26%"}, "refractive index": {"bar": "missed, with an error in a change of 4.1% among films, against a bar of 3.5% and 19% for predicting no change", "least_change_taken_as_resolved": "7%"}, "dielectric constant κ": {"bar": "missed, with an error in a change of 37% (45% among films), against a bar of 15% and 90% for predicting no change", "least_change_taken_as_resolved": "57%"}, "Tauc gap": {"bar": "missed, with an error in a change of 23%, against a bar of 9% and 39% for predicting no change", "least_change_taken_as_resolved": "26%"}, "mean bond length": {"bar": "missed, with an error in a change of 2.7% among films, against a bar of 2% and 22% for predicting no change", "least_change_taken_as_resolved": "4%"}, "mean coordination number": {"bar": "missed, with an error in a change of 13% (15% among films), against a bar of 10% and 69% for predicting no change", "least_change_taken_as_resolved": "17%"}}}, "density_g_per_cm3": {"mean": 3.311, "standard_error": 0.086, "cells": 6}, "youngs_modulus_gpa": {"mean": 116.826, "standard_error": 7.552, "cells": 6}, "refractive_index": {"mean": 1.639, "standard_error": 0.011, "cells": 4}, "static_dielectric_constant": {"mean": 7.239, "standard_error": 0.341, "cells": 4}, "tauc_gap_ev": {"mean": 5.952, "standard_error": 0.18, "cells": 4}, "mean_coordination": {"mean": 4.427, "standard_error": 0.058, "cells": 6}, "mean_bond_length_angstrom": {"mean": 1.779, "standard_error": 0.007, "cells": 6}, "formation_energy_ev_per_atom": {"mean": -3.135, "standard_error": 0.011, "cells": 6}, "reuss_lower_bound_on_youngs_modulus_gpa": 107.611, "neighbours": {"Al": {"O": {"number": 4.41, "median_distance_angstrom": 1.798}}, "Hf": {"O": {"number": 6.333, "median_distance_angstrom": 2.118}}, "O": {"Al": {"number": 1.584, "median_distance_angstrom": 1.798}, "Hf": {"number": 0.255, "median_distance_angstrom": 2.118}, "Si": {"number": 0.772, "median_distance_angstrom": 1.628}}, "Si": {"O": {"number": 4.056, "median_distance_angstrom": 1.628}}}, "spectrum": {"note": "Near and below the gap it includes the defect states that so fast a quench leaves.", "photon_energy_ev": [5.0, 5.5, 6.0, 6.5, 7.0, 7.5, 8.0, 8.5, 9.0], "epsilon_2": [0.001, 0.003, 0.024, 0.105, 0.283, 0.473, 0.809, 1.056, 1.219]}, "notes_on_the_results": {"remarks": ["HSE06's highest filled and lowest empty levels at Γ, which may be a defect's, lie 5.69, 5.13, 5.99, 4.95 eV apart in the cells. It puts the six levels on each side of the gap 1.21 eV further apart, on average, than r²SCAN does.", "Tauc's line is fitted to the cells' mean r²SCAN spectrum of independent electrons, raised by that much, where α is 30,000 to 200,000 cm⁻¹. α first reaches 10,000 cm⁻¹ at 6.35 eV and 100,000 cm⁻¹ at 7.55 eV.", "The cells' own indices are 1.671, 1.624, 1.637, 1.622, and those cells' mean density is 3.334 g/cm³."]}, "run_times": ["melt and quench on the learned potential PET-MAD-S 1.6 (with VASP's single points, to correct its pressure), 6 runs (97 to 102 atoms): 7,499 to 8,153 s each on 4 vCPUs (AMD EPYC).", "r²SCAN+rVV10 relaxation in VASP, 6 runs (97 to 102 atoms): 206 to 538 s each on 16 vCPUs (AMD EPYC, Intel Xeon).", "r²SCAN response to a field in VASP, 4 runs (97 to 102 atoms): 545 to 1,088 s each on 16 vCPUs (AMD EPYC, Intel Xeon).", "r²SCAN+rVV10 force constants in VASP, 4 runs (97 to 102 atoms): 439 to 775 s each on 16 vCPUs (AMD EPYC).", "r²SCAN+rVV10 elastic constants in VASP, 6 runs (97 to 102 atoms): 510 to 954 s each on 16 vCPUs (AMD EPYC, Intel Xeon).", "HSE06 levels in VASP, 4 runs (97 to 102 atoms): 84 to 117 s each on 16 vCPUs (AMD EPYC, Intel Xeon).", "r²SCAN optical spectrum in VASP, 4 runs (97 to 102 atoms): 301 to 527 s each on 16 vCPUs (AMD EPYC, Intel Xeon)."]}